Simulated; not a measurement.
{"formula": "PuH2Br", "space_group": "R-3m", "property": "magnetic ordering temperature, exchange couplings and magnons", "method": {"name": "r²SCAN+rVV10 fit to collinear orders' energies, with a classical Monte Carlo", "program": "The DFT code and UppASD 6.0.2", "known_error": "Our tests had too few crystals with such spins to give its error."}, "notes": ["These values belong to the calculated collinear order, which may well not be the real one, and another order would have others.", "The couplings are from the energies of collinear orders, with the relaxed crystal held. 16 runs were made, in cells of up to 32 atoms. The k-meshes have 40 to 169 points. The order's distortion, which is averaged out of the structure, is left out of these runs too. It lowers the calculated order, so the model can understate that order's stability and its ordering temperature.", "The Curie–Weiss temperature is much rougher than an ordering temperature, and can have the wrong sign where couplings compete.", "With the same couplings, quantum spins S would have mean-field and Curie–Weiss temperatures (S + 1)/S times as large as these classical ones.", "The remaining notes are on the crystal's structure and ground state.", "A partly filled 5f shell has several states in r²SCAN, and a calculation can end in one that is up to 0.1 eV per atom above the lowest, with another gap and another ranking of the magnetic orders.", "r²SCAN puts the filled 5f levels of plutonium too high and the empty ones too low, so the real gap may be much wider than r²SCAN's.", "The ground state's two gaps alone don't show whether spin–orbit coupling has inverted the bands.", "With spin–orbit coupling a gap in r²SCAN+rVV10 is usually too narrow, unless the bands are inverted, so it needn't be nearer the real one than the gap without.", "r²SCAN+rVV10 can choose the wrong magnetic order, or give one to a crystal that really has none."], "caution": "Some of these results are doubtful; see the notes after them.", "values": {"neel_temperature_K": null}, "structure": {"cell": {"a": 3.842, "c": 31.096}, "sites": [["Pu", "6c", 0, 0, 0.1141], ["H", "6c", 0, 0, 0.1877], ["H", "6c", 0, 0, 0.4544], ["Br", "6c", 0, 0, 0.283]], "relaxed_in": "r²SCAN+rVV10", "starting_structure": "a calculated one, made by putting other elements into a structure from the Materials Project or the Crystallography Open Database and relaxing it with the learned potential PET-OMat"}, "ground_state": {"method": "r²SCAN+rVV10", "program": "dft", "energy_above_hull_meV_per_atom": 0, "magnetic_order": "antiferromagnetic"}, "notes_on_the_results": {"notes": ["The fit is too poor for any of the figures below to be given as a value. Such a misfit comes from couplings of more than two spins, from orbitals that are filled differently in different orders, or from longer couplings than could be fitted.", "They are fitted to E = −Σ J e·e over pairs of unit vectors, so a positive J favours parallel spins. There are 7 couplings, out to 7.7 Å, which take in those of longer bonds. Of the couplings, 5 are too small to tell from none, and taken as none. The fit misses the energies by 33 meV per spin, where those energies span 270 meV per spin. The spins are Pu 5.0 μB, by the orders' net moments. Spin–orbit coupling is left out, and the functional describes the f moments of Pu badly, so what follows may be far from the truth.", "The chief couplings in meV, each with the first atom's number of such neighbours and how their spins lie: Pu–Pu +22.6 (6 at 3.84 Å, 67% opposed), −67.4 (3 at 3.95 Å, 67% opposed).", "All of one atom's couplings add up to: Pu +22.2 meV. In such a sum each counts as positive where it favours this order. In the model, parallel spins lie 44 meV per spin above this order, with the structure held.", "Cooled in UppASD, the model ends in a spiral or canted state, 160 meV per spin below this order. That gain is 93.4% of the cooled state's energy. In that state the Pu–Pu pairs at 3.84 Å that are opposed in this order have a mean cosine of +1.00, and the Pu–Pu pairs at 3.95 Å that are parallel in this order have a mean cosine of −1.00.", "In a classical Monte Carlo (UppASD) the cooled state orders at 662 K, against 1310 K in mean field. That state isn't the collinear order that was calculated. In one direction its order has next to no stiffness, since its layers or chains are hardly coupled or since couplings cancel, and a lone layer or chain of such spins never quite orders. So the Monte Carlo's figure is only an estimate: the temperature at which the order spreads across the finite sample that was simulated, or across one of its layers. Whether and where the real crystal orders would depend on its anisotropy and on quantum fluctuations, which are left out. The Curie–Weiss temperature is −257 K for these classical spins.", "The remaining notes are on the crystal's structure and ground state.", "The ground state's moments on plutonium are the spins alone, without the orbital moments that spin–orbit coupling brings. The real moments on plutonium, and their order, may be quite different, or they may vanish.", "In its magnetic order, a distortion shifts atoms by up to 0.01 Å, which is averaged out in the structure that is given."]}, "run_times": {"this_property": ["r²SCAN+rVV10 single point, 14 runs (spin-polarised): from 19 s (16 atoms, 80 k-points) to 9.1 min (32 atoms, 40 k-points) on 16 vCPUs, summing to 35 min.", "r²SCAN+rVV10 single point, 2 runs (8 atoms, 169 k-points, spin-polarised): 30 to 43 s each on 4 vCPUs (Intel Xeon).", "UppASD, classical Heisenberg Monte Carlo temperature scan with the model's ground state (4 spins and 18 couplings per cell, supercells of some thousands of spins): 32 s on 16 vCPUs (AMD EPYC).", "Together these used 9.6 vCPU-hours."]}}